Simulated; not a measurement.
{"formula": "Cs2CaEuSb2", "space_group": "P-4m2", "property": "effective masses", "method": {"name": "r²SCAN+rVV10 without spin–orbit coupling or phonons, as the bare bands' conductivity masses, averaged over each edge's carriers at 300 K", "program": "The DFT code and BoltzTraP2 26.3.1", "known_error": "We have no test on magnets or on bands as narrow as its holes', whose masses depend strongly on the functional, and whose real carriers often hop as small polarons."}, "notes": ["A carrier's mass is the harmonic mean over directions.", "The distance to the next band is the least at one k-point, among the states within 0.1 eV of the edge.", "Spin–orbit coupling splits a degenerate valence top, and can make the holes' density-of-states mass lighter.", "The moments are held in their order, which a real crystal may have lost at 300 K. Another order, even of nearly the same energy, can halve or double a heavy mass.", "Values are capped at 50 mₑ. A heavier mass is only rough, and the interpolation's noise can make it far too light.", "r²SCAN+rVV10 puts europium's filled 4f states too high, so the holes here may be theirs where a real crystal's aren't.", "The remaining notes are on the crystal's structure and ground state.", "r²SCAN can make the volume of a compound of divalent Eu 5% too small.", "r²SCAN puts europium's filled 4f states too high, so the real gap may be much wider than r²SCAN's.", "With spin–orbit coupling a gap in r²SCAN+rVV10 is usually too narrow, so it needn't be nearer the real one than the gap without.", "r²SCAN+rVV10 can choose the wrong magnetic order, or give one to a crystal that really has none."], "caution": "Some of these results are doubtful; see the notes after them.", "structure": {"cell": {"a": 5.485, "c": 8.763}, "sites": [["Cs", "2g", 0, 0.5, 0.367], ["Ca", "1a", 0, 0, 0], ["Eu", "1b", 0.5, 0.5, 0], ["Sb", "2g", 0, 0.5, 0.8092]], "relaxed_in": "r²SCAN+rVV10", "starting_structure": "a calculated one from the Open Quantum Materials Database"}, "values": {"electron_mass_mₑ": 0.54, "electron_masses_by_direction_mₑ": {"in the ab plane": 0.51, "along c": 0.61}, "electron_density_of_states_mass_mₑ": 0.56, "effective_density_of_conduction_states_at_300_K_per_cm3": 1e+19, "distance_to_the_next_conduction_band_of_its_spin_eV": 0.02, "hole_mass_mₑ": "over 50", "hole_masses_by_direction_mₑ": {"in the ab plane": "over 50", "along c": "over 50"}, "hole_density_of_states_mass_mₑ": "over 50", "distance_to_the_next_valence_band_of_its_spin_eV": 0.0}, "ground_state": {"method": "r²SCAN+rVV10", "program": "dft", "energy_above_hull_meV_per_atom": 2, "magnetic_order": "antiferromagnetic"}, "notes_on_the_results": {"notes": ["Spin–orbit coupling, which is left out, takes much of r²SCAN+rVV10's gap, so the real masses may be far from these, and even several times lighter.", "Holes: 440 mₑ in the ab plane and 550 along c, with a harmonic mean of 470. Their density-of-states mass, with all bands and valleys, is 64 mₑ. Two bands of one spin meet at the edge, to within 5 meV.", "The gap of these bands, 0.58 eV, is well under HSE06's, 2.01, so their edges may be other states than the real ones, or have other shapes.", "The magnetic cell is twice as large as the crystal's primitive cell. That folds the bands, so the next band can be the same one, brought from another wavevector."]}, "run_times": {"this_property": ["r²SCAN+rVV10 single point with band energies, 7 runs (12 atoms, 96 k-points, spin-polarised): from 20 s (bands at 1 k-point) to 2.1 min (bands at 320 k-points) on 16 vCPUs, summing to 7.3 min.", "BoltzTraP2, band interpolation and Boltzmann transport (12 atoms, 24 bands, 225 irreducible k-points): 9 s on 4 vCPUs (Intel Xeon).", "Together these used 2.0 vCPU-hours."]}}